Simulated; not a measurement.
{"formula": "SnSO4", "space_group": "Pnma", "property": "orbital make-up of the electronic states", "method": {"name": "r²SCAN+rVV10, with Löwdin's projections of the states", "program": "our DFT code", "known_error": "In our tests on 61 crystals, our DFT code and VASP agreed within 0.05 eV on a centre and 1 point on a share nine times in ten, but another choice of orbitals often changes a share by 10 to 60% of itself, and typically moves a centre by 0.1 eV, or by 0.3 for an early metal's d and 0.7 for a metal's p."}, "notes": ["Our DFT code projects the states on free atoms' orbitals, made orthogonal by Löwdin's method, and our own script averages over energy, so counts and shares are approximate.", "A shell's centre is the mean energy of the middle 80% of its filled states, over all its element's atoms, and its marks are the means around their 10% and 90% points. Its count includes its share of the bonds, so a formally empty shell has one too.", "What a shell has below the lowest energy that is counted, as in the 2s bands of N, O and F, is left out, so its count can be short.", "Energies are from the valence-band top, and states are counted down to −12 eV, or −17 for Sn 5s. A shell may have gaps between its marks, so its centre is a mean and needn't be a level. Weight in a distant band can pull a mark far out, and the centre too.", "The shares of the highest filled and the lowest empty state are means over any states that are degenerate with them. Those within 0.3 eV can differ, since a flatter band nearby can outweigh that state.", "The rest of the states lies in shells that aren't named, such as most elements' outer s, or in no orbital, as between the atoms.", "These states are calculated without spin–orbit coupling, which would split Sn 5p.", "The remaining notes are on the crystal's structure and ground state.", "The gap in r²SCAN+rVV10 is typically 20 to 30% too narrow, by our tests."], "values": {"filled_shells": {"Sn 5s": {"electrons_per_atom": 1.8, "centre_eV": -2.96, "lower_mark_eV": -8.6, "upper_mark_eV": -0.3}, "Sn 5p": {"electrons_per_atom": 0.9, "centre_eV": -4.17, "lower_mark_eV": -9.1, "upper_mark_eV": -0.5}, "S 3p": {"electrons_per_atom": 1.2, "centre_eV": -6.9, "lower_mark_eV": -8.1, "upper_mark_eV": -4.6}, "O 2p": {"electrons_per_atom": 4.9, "centre_eV": -3.71, "lower_mark_eV": -7.7, "upper_mark_eV": -1.2}}, "shares_within_0.3_eV_of_the_valence_band_top_percent": {"O 2p": 47, "Sn 5s": 40, "Sn 5p": 10, "the rest": 2}, "shares_within_0.3_eV_of_the_conduction_band_bottom_percent": {"Sn 5p": 77, "O 2p": 5, "S 3p": 3, "Sn 5s": 1, "the rest": 15}, "shares_of_the_highest_filled_state_percent": {"O 2p": 48, "Sn 5s": 40, "Sn 5p": 10, "the rest": 2}, "shares_of_the_lowest_empty_state_percent": {"Sn 5p": 77, "O 2p": 4, "S 3p": 2, "the rest": 16}}, "structure": {"cell": {"a": 8.75, "b": 5.339, "c": 7.093}, "sites": [["Sn", "4c", 0.2153, 0.25, 0.2167], ["S", "4c", 0.0775, 0.25, 0.6767], ["O", "4c", 0.2014, 0.25, 0.5317], ["O", "4c", 0.4244, 0.25, 0.9037], ["O", "8d", 0.1002, 0.0229, 0.7964]], "relaxed_in": "r²SCAN+rVV10", "starting_structure": "a measured one from the Crystallography Open Database"}, "ground_state": {"method": "r²SCAN+rVV10", "program": "our DFT code", "energy_above_hull_meV_per_atom": 54, "magnetic_order": "none"}, "run_times": {"this_property": ["Our DFT code, r²SCAN+rVV10 single point with density of states (24 atoms, 60 k-points, 616-point k-mesh for the density of states): 30 s on 16 vCPUs (AMD EPYC)."]}}